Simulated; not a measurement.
{"series": "Guests making the same hops into vacancies of amorphous W₃₉Si₂₃N₃₈, in which only the guest changes", "guest": "Ta", "host": "amorphous W₃₉Si₂₃N₃₈", "what": "One Ta atom on a site of W, hopping into a vacancy of that site's element beside it. A real glass needn't diffuse by vacancies, which can close up, above all when it's warm.", "method": "Plane-wave PAW DFT in our DFT code, in neutral cells at the host's own lattice, with a Gaussian smearing of 0.1 eV and no vibrational terms. r²SCAN relaxed the atoms to about 0.025 eV/Å, and ran climbing-image elastic bands to 0.06, at the one k-point (¼, ¼, ¼) and without the program's default test that a top has only one unstable direction. Its energies are single points with a search for lower electronic states, on a shifted 2×2×2 mesh, with a smooth cutoff centred on 510 eV, and are extrapolated to no smearing. PBEsol and RPBE have the same structures, scaled to the host's volume in that functional, with no relaxation or search of their own, so a very low barrier can come out negative. They start from r²SCAN's state, or for a foreign guest from V to Ni afresh, with a moment on it.", "search": "The learned potential PET-MAD-S 1.6 tried 24 random vacancies, each with up to three of its nearest like atoms. 21 stayed open at both ends of a hop with a barrier, and each took its easiest such hop. r²SCAN ran 12 of them for the host's own atom, and these are among those that it confirmed. So they aren't a fair sample of all its sites, and probably favour that atom over a guest. A guest starts from that atom's band. The potential also relaxed three bowed paths for it, and r²SCAN ran the lowest that went another way, if that was about as low. Other neighbours' hops, and the vacancy's way back round the guest, weren't tried.", "definitions": "The substitution energy is that of exchanging a host atom for the guest, with both elements as reservoirs. It and the binding count from any lower state to which the host relaxed once its atom was put back (host_settled_by_eV). A vacancy's formation energy is against its own element too. The binding is positive where the guest makes the vacancy cheaper to form. The barrier is the path's top over its start. The activation over the host's own atom is the guest's barrier, less that atom's on the same hop and less the binding. An element's reference is its crystal, relaxed in each functional: body-centred cubic Ta; body-centred cubic W. A rate is (kT/h) exp(−barrier/kT), with that prefactor assumed, for a guest that is already at the start. It ignores the hop back, and so is no rate of diffusion. Neighbours lie within 0.45 Å of the sum of the two covalent radii. Charges and volumes are Bader's, and are null where the program warned of unstable basins at or beside the guest, and for Be, whose charges proved erratic. Moments are Hirshfeld's, and in a host that is otherwise no magnet a small one on the cell alone may be an artefact. atoms_near lists those within 3.6 Å of the guest, by their x, y and z from it in Å. band is at the one k-point, and gives each image's distance of the guest from its start in Å, and its energy in eV. Of the other bands, an unfinished one was usually stopped as too high, so its top is no saddle, and one to no well ends under 0.05 eV below its top. band's_warnings are the program's own codes. estimated_change_at_a_relaxed_volume_eV comes from the pressures and the bulk modulus, and isn't included in any value.", "lab_check": "This sort of host hasn't been checked. In metallic glasses, changes between guests in the main method's mean activation over the host's own atom missed those in measured activation energies of diffusion by 105% of their size.", "known_errors": "Sites differ, and one guest's barriers in one host scatter by a median 60% of their mean. A missed path leaves a barrier too high. Twice as many bowed paths from another seed moved 48 barriers by a mean of 0.000 eV (0.0% of their mean size). Going from the one k-point to the mesh moved 1309 barriers of voids and vacancies by a mean of 0.05 eV (5% of their mean size), and a 3×3×3 mesh then moved 16 voids' barriers by a mean of 0.02 eV (1% of their mean size). VASP's r²SCAN, on the same structures, differed from 23 barriers by a mean of 0.005 eV (0.5% of their mean size). The test of a top's order left 13 voids' barriers unchanged, 12 of them in metallic glasses. Three more, in trial cells of nitrides, gave no comparison, as the repeat found a lower start. No larger cell was tried.", "the_host": {"cells": "3 periodic cells with no surface, chosen from four or five for a low energy and no strong Bragg peak, though so small a cell can be partly ordered or demixed. Learned potentials quenched them from the melt (NEP89, under 1 GPa, at about 7 and 30 K/ps), with springs to keep hot anions from pairing. The learned PET-MAD-S 1.6 annealed each briefly and kept whichever of 330 or more local disturbances, swaps of unlike atoms among them, lowered it, and r²SCAN relaxed it to about zero stress. Such a glass can still settle further, and a deposited film can be more porous, less pure or crystalline.", "atoms_in_a_cell": {"N": 43, "Si": 26, "W": 43}, "in_r²SCAN_without_spin": {"density_g_cm3": 10.99, "one_cell's_rough_bulk_modulus_GPa": 190, "states_at_the_Fermi_level_per_eV_and_atom": 0.27, "mean_Bader_charges_e": {"N": -1.89, "Si": 1.61, "W": 0.91}}}, "over_the_hops": {"on_W_sites": {"substitution_energy_eV": {"count": 4, "mean": {"r²SCAN": -1.26, "PBEsol": -1.14, "RPBE": -1.12}, "r²SCAN's_range": [-1.83, -0.92], "r²SCAN's_standard_error": 0.21, "methods'_agreement_beyond_0.05_eV": {"on_each_member's_sign": {"agree": 4, "disagree": 0}, "on_each_pair's_order": {"agree": 6, "disagree": 0}}}, "binding_to_the_vacancy_eV": {"count": 4, "mean": {"r²SCAN": -0.14, "PBEsol": -0.17, "RPBE": -0.12}, "r²SCAN's_range": [-0.36, 0.05], "r²SCAN's_standard_error": 0.08, "methods'_agreement_beyond_0.05_eV": {"on_each_member's_sign": {"agree": 3, "disagree": 0, "too_close_to_tell": 1}, "on_each_pair's_order": {"agree": 5, "disagree": 0, "too_close_to_tell": 1}}}, "barrier_eV": {"count": 4, "mean": {"r²SCAN": 1.4, "PBEsol": 1.38, "RPBE": 1.24}, "r²SCAN's_range": [0.63, 1.97], "r²SCAN's_standard_error": 0.29, "methods'_agreement_beyond_0.05_eV": {"on_each_member's_sign": {"agree": 4, "disagree": 0}, "on_each_pair's_order": {"agree": 6, "disagree": 0}}}, "activation_over_the_host's_own_atom_eV": {"count": 4, "mean": {"r²SCAN": 0.08, "PBEsol": 0.11, "RPBE": 0.07}, "r²SCAN's_range": [-0.35, 0.68], "r²SCAN's_standard_error": 0.22, "methods'_agreement_beyond_0.05_eV": {"on_each_member's_sign": {"agree": 4, "disagree": 0}, "on_each_pair's_order": {"agree": 6, "disagree": 0}}}}}, "hops": [{"hop": 1, "cell": 1, "between_sites_of": "W", "barrier_eV": {"r²SCAN": 1.67, "PBEsol": 1.69, "RPBE": 1.47}, "end_over_start_eV": {"r²SCAN": -0.35, "PBEsol": -0.25, "RPBE": -0.44}, "substitution_energy_eV": {"r²SCAN": -1.83, "PBEsol": -1.67, "RPBE": -1.64}, "binding_to_the_vacancy_eV": {"r²SCAN": -0.36, "PBEsol": -0.49, "RPBE": -0.34}, "activation_over_the_host's_own_atom_eV": {"r²SCAN": 0.68, "PBEsol": 0.76, "RPBE": 0.65}, "barrier_of_the_host's_own_atom_eV": {"PBEsol": 1.42, "RPBE": 1.16}, "vacancy's_formation_energy_with_no_guest_eV": {"PBEsol": 0.91, "RPBE": 0.62}, "log10_of_the_hop's_rate_per_s": {"100 °C": {"r²SCAN": -9.6, "PBEsol": -9.9, "RPBE": -7.0, "spread": 2.9}, "400 °C": {"r²SCAN": 0.7, "PBEsol": 0.5, "RPBE": 2.1, "spread": 1.6}}, "in_r²SCAN": {"with_no_vacancy": {"distance_from_the_site_Å": 0.3, "neighbours": {"N": {"count": 3, "shortest_Å": 2.07, "mean_Å": 2.19}, "Si": {"count": 2, "shortest_Å": 2.68, "mean_Å": 2.72}, "W": {"count": 10, "shortest_Å": 2.72, "mean_Å": 3.28}}, "charge_e": 1.61, "volume_Å³": 13.6, "moment_μB": 0.0}, "at_the_start": {"neighbours": {"N": {"count": 3, "shortest_Å": 2.04, "mean_Å": 2.19}, "Si": {"count": 2, "shortest_Å": 2.57, "mean_Å": 2.65}, "W": {"count": 6, "shortest_Å": 2.95, "mean_Å": 3.15}}, "charge_e": 1.68, "volume_Å³": 14.0, "moment_μB": 0.0}, "at_the_top": {"neighbours": {"N": {"count": 2, "shortest_Å": 2.0, "mean_Å": 2.36}, "Si": {"count": 2, "shortest_Å": 2.54, "mean_Å": 2.65}, "W": {"count": 7, "shortest_Å": 2.73, "mean_Å": 3.05}}, "charge_e": 1.33, "volume_Å³": 15.7, "moment_μB": 0.2, "cell's_moment_μB": 0.4, "atoms_near": "N -1.90 0.58 0.27; Si 2.48 0.57 -0.06; N 0.51 0.01 2.66; W 1.92 -1.22 1.51; Si -0.71 0.39 -2.64; W 1.00 1.97 -1.85; W -2.45 -1.35 0.69; W -0.08 -3.01 0.53; W -1.98 2.31 -0.63; W -0.71 -1.55 2.62; N 0.73 -2.86 -1.37; Si 0.25 3.26 0.12; W -2.68 1.16 2.01; N -2.13 1.40 -2.52"}, "moving_most_across_the_top": "the guest", "at_the_end": {"neighbours": {"N": {"count": 2, "shortest_Å": 2.02, "mean_Å": 2.05}, "Si": {"count": 2, "shortest_Å": 2.53, "mean_Å": 2.59}, "W": {"count": 10, "shortest_Å": 2.9, "mean_Å": 3.09}}, "charge_e": 1.47, "volume_Å³": 13.6, "moment_μB": 0.0}, "jump_Å": 2.34, "neighbours_left_behind": 4, "other_atoms_that_moved_over_1_Å": [], "band": [[0.0, 0.0], [0.2, 0.08], [0.5, 0.96], [1.0, 1.68], [1.8, 0.55], [2.2, -0.13], [2.3, -0.42]], "moved_with_spin": false, "rise_in_the_cell's_pressure_from_start_to_top_GPa": 1.06, "estimated_change_at_a_relaxed_volume_eV": {"barrier": 0.0}}}, {"hop": 2, "cell": 1, "between_sites_of": "W", "barrier_eV": {"PBEsol": 1.26, "RPBE": 1.14}, "end_over_start_eV": {"r²SCAN": -0.55, "PBEsol": -0.29, "RPBE": -0.63}, "substitution_energy_eV": {"r²SCAN": -1.31, "PBEsol": -1.21, "RPBE": -1.17}, "binding_to_the_vacancy_eV": {"r²SCAN": -0.16, "PBEsol": -0.15, "RPBE": -0.13}, "activation_over_the_host's_own_atom_eV": {"r²SCAN": 0.09, "PBEsol": 0.12, "RPBE": 0.06}, "barrier_of_the_host's_own_atom_eV": {"r²SCAN": 1.41, "PBEsol": 1.29, "RPBE": 1.21}, "log10_of_the_hop's_rate_per_s": {"100 °C": {"r²SCAN": -5.2, "PBEsol": -4.1, "RPBE": -2.5, "spread": 2.7}, "400 °C": {"r²SCAN": 3.1, "PBEsol": 3.7, "RPBE": 4.6, "spread": 1.5}}, "in_r²SCAN": {"with_no_vacancy": {"distance_from_the_site_Å": 0.0, "neighbours": {"N": {"count": 3, "shortest_Å": 1.96, "mean_Å": 2.18}, "Si": {"count": 2, "shortest_Å": 2.62, "mean_Å": 2.91}, "W": {"count": 5, "shortest_Å": 2.74, "mean_Å": 2.92}}, "charge_e": 1.58, "volume_Å³": 13.9, "moment_μB": 0.0}, "at_the_start": {"neighbours": {"N": {"count": 3, "shortest_Å": 1.87, "mean_Å": 2.14}, "Si": {"count": 2, "shortest_Å": 2.69, "mean_Å": 2.91}, "W": {"count": 4, "shortest_Å": 2.64, "mean_Å": 2.91}}, "charge_e": 1.67, "volume_Å³": 13.9, "moment_μB": 0.0, "atoms_near": "N 1.72 0.69 0.26; N -1.51 1.44 -0.61; N 0.45 -2.30 0.34; W 0.47 -1.84 -1.84; Si -1.90 -0.25 1.89; W -0.49 1.01 -2.54; W 2.73 -0.66 -0.82; N -1.72 -2.16 -1.16; Si -1.14 -2.90 0.34; N -0.81 2.57 1.76; W -0.11 0.97 3.14; Si -1.30 3.02 0.13; N -1.92 -2.04 1.81; Si 2.07 -2.38 1.21; Si -3.16 1.13 -1.21; N -0.35 -0.84 -3.46"}, "at_the_top": {"neighbours": {"N": {"count": 2, "shortest_Å": 1.87, "mean_Å": 2.04}, "Si": {"count": 3, "shortest_Å": 2.55, "mean_Å": 2.79}, "W": {"count": 5, "shortest_Å": 2.82, "mean_Å": 3.2}}, "charge_e": 1.51, "volume_Å³": 16.0, "moment_μB": 0.0, "atoms_near": "N 1.17 1.17 -0.88; N -0.22 -2.11 -0.60; Si 1.29 -2.16 0.41; Si -2.55 0.34 0.73; W -0.81 1.52 2.23; W 2.02 -0.18 -2.04; N -2.60 -1.47 0.79; W -0.28 -1.52 -2.72; Si -1.88 -2.46 -0.65; N -2.31 2.13 -1.57; Si 1.45 2.63 1.83; N -1.47 3.12 0.89; W -1.68 -1.16 2.93; W 2.72 2.32 -0.41"}, "moving_most_across_the_top": "the guest", "at_the_end": {"neighbours": {"N": {"count": 1, "shortest_Å": 1.98, "mean_Å": 1.98}, "Si": {"count": 4, "shortest_Å": 2.47, "mean_Å": 2.59}, "W": {"count": 5, "shortest_Å": 2.64, "mean_Å": 3.04}}, "charge_e": 1.28, "volume_Å³": 15.1, "moment_μB": 0.0}, "jump_Å": 2.68, "neighbours_left_behind": 6, "other_atoms_that_moved_over_1_Å": [], "band": [[0.0, 0.0], [0.0, -0.03], [0.0, -0.03], [0.2, 0.37], [0.5, 0.99], [0.9, 1.26], [1.2, 1.37], [1.6, 1.02], [2.1, 0.19], [2.5, -0.41], [2.7, -0.51]], "band's_warnings": ["neb_end_point"], "moved_with_spin": false, "rise_in_the_cell's_pressure_from_start_to_top_GPa": 0.38, "estimated_change_at_a_relaxed_volume_eV": {"barrier": 0.0}}}, {"hop": 3, "cell": 2, "between_sites_of": "W", "barrier_eV": {"r²SCAN": 0.63, "PBEsol": 0.56, "RPBE": 0.38}, "end_over_start_eV": {"r²SCAN": 0.24, "PBEsol": 0.15, "RPBE": 0.1}, "substitution_energy_eV": {"r²SCAN": -0.97, "PBEsol": -0.88, "RPBE": -0.88}, "binding_to_the_vacancy_eV": {"r²SCAN": 0.05, "PBEsol": 0.07, "RPBE": 0.09}, "activation_over_the_host's_own_atom_eV": {"r²SCAN": -0.35, "PBEsol": -0.27, "RPBE": -0.31}, "barrier_of_the_host's_own_atom_eV": {"r²SCAN": 0.93, "PBEsol": 0.76, "RPBE": 0.6}, "vacancy's_formation_energy_with_no_guest_eV": {"r²SCAN": 1.03, "PBEsol": 1.45, "RPBE": 1.05}, "log10_of_the_hop's_rate_per_s": {"100 °C": {"r²SCAN": 4.4, "PBEsol": 5.3, "RPBE": 7.7, "spread": 3.3}, "400 °C": {"r²SCAN": 8.4, "PBEsol": 8.9, "RPBE": 10.3, "spread": 1.9}}, "in_r²SCAN": {"with_no_vacancy": {"distance_from_the_site_Å": 0.0, "neighbours": {"N": {"count": 2, "shortest_Å": 2.22, "mean_Å": 2.23}, "Si": {"count": 3, "shortest_Å": 2.52, "mean_Å": 2.64}, "W": {"count": 10, "shortest_Å": 2.62, "mean_Å": 3.11}}, "charge_e": 1.27, "volume_Å³": 13.2, "moment_μB": 0.0}, "at_the_start": {"neighbours": {"N": {"count": 2, "shortest_Å": 2.24, "mean_Å": 2.24}, "Si": {"count": 3, "shortest_Å": 2.51, "mean_Å": 2.6}, "W": {"count": 9, "shortest_Å": 2.84, "mean_Å": 3.16}}, "charge_e": 1.25, "volume_Å³": 14.8, "moment_μB": 0.0, "atoms_near": "N 0.85 0.51 2.01; N -0.02 1.46 -1.71; Si 2.51 0.03 0.06; Si -2.56 -0.17 -0.25; Si 0.97 -1.35 -2.15; W 0.43 2.41 1.43; W -1.31 0.29 -2.75; W -1.42 -2.07 -1.79; W 1.45 -1.43 2.37; W 0.89 -3.02 -0.20; W -0.99 2.89 -0.87; W -0.96 0.29 3.04; W -2.35 1.89 1.24; N 0.99 3.38 -0.19; W 1.35 0.97 -3.13; N 3.16 1.63 0.15"}, "at_the_top": {"neighbours": {"N": {"count": 2, "shortest_Å": 2.13, "mean_Å": 2.38}, "Si": {"count": 3, "shortest_Å": 2.56, "mean_Å": 2.82}, "W": {"count": 8, "shortest_Å": 2.75, "mean_Å": 3.12}}, "charge_e": 1.23, "volume_Å³": 15.1, "moment_μB": 0.0}, "moving_most_across_the_top": "the guest", "at_the_end": {"neighbours": {"N": {"count": 2, "shortest_Å": 2.03, "mean_Å": 2.11}, "Si": {"count": 1, "shortest_Å": 2.52, "mean_Å": 2.52}, "W": {"count": 8, "shortest_Å": 2.75, "mean_Å": 3.06}}, "charge_e": 1.41, "volume_Å³": 14.6, "moment_μB": 0.0}, "jump_Å": 1.47, "neighbours_left_behind": 6, "other_atoms_that_moved_over_1_Å": [], "band": [[0.0, 0.0], [0.0, 0.21], [0.1, 0.35], [0.3, 0.4], [0.5, 0.4], [0.6, 0.42], [0.9, 0.5], [1.3, 0.27], [1.5, 0.17]], "moved_with_spin": false, "estimated_change_at_a_relaxed_volume_eV": {"barrier": 0.0}}}, {"hop": 4, "cell": 3, "between_sites_of": "W", "barrier_eV": {"r²SCAN": 1.97, "PBEsol": 1.99, "RPBE": 1.96}, "end_over_start_eV": {"r²SCAN": -0.92, "PBEsol": -0.87, "RPBE": -0.63}, "substitution_energy_eV": {"r²SCAN": -0.92, "PBEsol": -0.78, "RPBE": -0.81}, "binding_to_the_vacancy_eV": {"r²SCAN": -0.1, "PBEsol": -0.1, "RPBE": -0.09}, "activation_over_the_host's_own_atom_eV": {"r²SCAN": -0.12, "PBEsol": -0.16, "RPBE": -0.12}, "barrier_of_the_host's_own_atom_eV": {"r²SCAN": 2.19, "PBEsol": 2.25, "RPBE": 2.16}, "log10_of_the_hop's_rate_per_s": {"100 °C": {"r²SCAN": -13.7, "PBEsol": -14.0, "RPBE": -13.6, "spread": 0.4}, "400 °C": {"r²SCAN": -1.6, "PBEsol": -1.8, "RPBE": -1.5, "spread": 0.3}}, "in_r²SCAN": {"with_no_vacancy": {"distance_from_the_site_Å": 0.1, "neighbours": {"N": {"count": 2, "shortest_Å": 2.08, "mean_Å": 2.14}, "Si": {"count": 4, "shortest_Å": 2.56, "mean_Å": 2.82}, "W": {"count": 8, "shortest_Å": 2.7, "mean_Å": 3.01}}, "charge_e": 1.33, "volume_Å³": 13.1, "moment_μB": 0.0}, "at_the_start": {"neighbours": {"N": {"count": 2, "shortest_Å": 1.99, "mean_Å": 2.07}, "Si": {"count": 4, "shortest_Å": 2.5, "mean_Å": 2.79}, "W": {"count": 6, "shortest_Å": 2.77, "mean_Å": 2.98}}, "charge_e": 1.4, "volume_Å³": 13.6, "moment_μB": 0.0}, "at_the_top": {"neighbours": {"N": {"count": 3, "shortest_Å": 1.97, "mean_Å": 2.13}, "Si": {"count": 3, "shortest_Å": 2.4, "mean_Å": 2.72}, "W": {"count": 3, "shortest_Å": 2.63, "mean_Å": 2.97}}, "charge_e": 1.64, "volume_Å³": 14.1, "moment_μB": 0.0}, "moving_most_across_the_top": "the guest", "at_the_end": {"neighbours": {"N": {"count": 4, "shortest_Å": 2.0, "mean_Å": 2.12}, "Si": {"count": 3, "shortest_Å": 2.61, "mean_Å": 2.89}, "W": {"count": 5, "shortest_Å": 2.87, "mean_Å": 3.01}}, "charge_e": 1.98, "volume_Å³": 12.2, "moment_μB": 0.0}, "jump_Å": 2.61, "neighbours_left_behind": 7, "other_atoms_that_moved_over_1_Å": [], "band": [[0.0, 0.0], [0.1, 0.13], [0.3, 0.1], [1.0, 0.07], [0.3, 0.12], [0.1, 0.16], [0.2, 0.36], [0.7, 0.99], [1.3, 1.84], [2.3, -0.29], [2.6, -0.89]], "moved_with_spin": false, "rise_in_the_cell's_pressure_from_start_to_top_GPa": 0.17, "estimated_change_at_a_relaxed_volume_eV": {"barrier": 0.0}}}], "run_times": ["r²SCAN relaxations and elastic bands in our DFT code, for a hop into a vacancy, 4 runs (111 atoms): 34 to 45 s each on one H200.", "searches for lower electronic states, and single points in r²SCAN, PBEsol and RPBE, in our DFT code, 6 runs (111 to 112 atoms): 32 to 93 s each on one H200.", "a search for paths on the learned potential PET-MAD-S 1.6, 4 runs (111 atoms): 591 to 815 s each on 4 vCPUs (AMD EPYC).", "r²SCAN relaxations and elastic bands in our DFT code, for a hop into a vacancy, 4 runs (111 atoms): 30 to 44 s each on one H100.", "searches for lower electronic states, and single points in r²SCAN, PBEsol and RPBE, in our DFT code, 9 runs (111 to 112 atoms): 30 to 98 s each on one H100.", "r²SCAN relaxations in our DFT code, of a guest on the host's site, 4 runs (112 atoms): 123 to 396 s each on 8 vCPUs (AMD EPYC, AMD EPYC 9755, Intel Xeon).", "r²SCAN relaxation of an element's crystal in our DFT code, 2 runs (1 atoms): 9 to 11 s each on 8 vCPUs (AMD EPYC).", "PBEsol relaxation of an element's crystal in our DFT code, 2 runs (1 atoms): 7 to 8 s each on 8 vCPUs (AMD EPYC).", "RPBE relaxation of an element's crystal in our DFT code, 2 runs (1 atoms): 8 to 9 s each on 8 vCPUs (AMD EPYC)."]}